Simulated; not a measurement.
{"formula": "AgGaO2", "space_group": "R-3m", "property": "point defect", "of": {"defect": "Nd on Ag's site"}, "method": {"name": "r²SCAN supercell at one k-point, searched from several starting structures in PBEsol, corrected for its size, and set against HSE06's band edges, with the energies of the states that are stable or nearly so from a larger supercell of 140 atoms, with the 4f electrons of Nd held in the core, as many as Nd³⁺ has", "program": "VASP 6.6.1, with our DFT code for the band edges and the permittivity, and pydefect 0.10.1 for the correction", "known_error": "This sort of defect wasn't checked systematically, but donors' levels deeper than 0.1 eV were 0.4 eV from measured ones on average, and anion vacancies' 0.6 eV; any level at which the 4f shell of Nd gains or loses an electron is missing, and so is any charge that needs one; formation energies were 0.5 eV off for Schottky and Frenkel pairs, nearly all in halides, and a like calculation of neutral oxygen vacancies was 0.8 eV off; those tests had no larger supercell."}, "notes": ["Charges from +2 to 0 were calculated, in a supercell of 72 atoms whose images lie 9.7 Å apart. There, at one mean-value k-point, away from Γ, VASP relaxed eleven defect structures with PBEsol, and then, with r²SCAN, the best at each charge that the defect held. A relaxation stops, often at its first step in the second functional, once it is predicted to gain under 4 meV more in the first or 8 meV in the second, and that gain is counted. One that runs out of steps may have up to 50 meV left. The size correction (after Kumagai and Oba) uses a static permittivity of 8.3 to 11.8 by axis.", "Only the nearest neighbours are listed, so longer bonds may be left out.", "The remaining notes are on the crystal's structure and ground state.", "r²SCAN puts Cu's and Ag's filled d levels too high, so such a compound's gap is typically 0.8 to 1.5 eV too narrow, and can close."], "caution": "Some of these results are doubtful; see the notes after them.", "values": {"host_band_gap_eV": 2.02, "stable_charges": [2, 1, 0], "further_charges_may_be_stable": true, "transition_levels": [{"charges": "+2/+1", "above_valence_band_eV": 1.84, "below_conduction_band_eV": 0.18, "kind": "shallow donor"}, {"charges": "+1/0", "above_valence_band_eV": 1.98, "below_conduction_band_eV": 0.04, "kind": "shallow donor"}], "formation_energy_with_fermi_level_at_valence_band_top_eV": {"+2": 2.34, "+1": 4.18, "0": 6.16}, "formation_energy_with_fermi_level_in_mid_gap_eV": 4.36, "growth_for_these_energies": {"chemical_potentials_from_elements_at_0_K_eV": {"Nd": -8.18, "Ag": 0.0}, "in_equilibrium_with": ["elemental Ag", "solid Ga₂O₃ from the Materials Project", "solid Nd₃Ga₅O₁₂ from the Materials Project"]}}, "structure": {"cell": {"a": 2.984, "c": 18.626}, "sites": [["Ag", "3a", 0, 0, 0], ["Ga", "3b", 0, 0, 0.5], ["O", "6c", 0, 0, 0.1128]], "relaxed_in": "r²SCAN", "starting_structure": "a calculated one from the Open Quantum Materials Database"}, "ground_state": {"method": "r²SCAN", "program": "our DFT code", "energy_above_hull_meV_per_atom": 0, "magnetic_order": "none"}, "notes_on_the_results": {"notes": ["Aligned by the mean electrostatic potential, HSE06's valence-band top lies 0.67 eV below r²SCAN's, and its conduction-band bottom 0.26 eV above r²SCAN's, whose gap is 1.09 eV with the supercell's settings. Unless it is said below, a deep level stays put while those edges move, so its depth changes by that edge's shift.", "With r²SCAN, VASP also relaxed the states that are stable or nearly so in a larger supercell, of 140 atoms whose images lie 12.9 Å apart, and corrected them likewise. That changed their energies by −0.04 eV at +2. The results include those changes, while the structures and any other state's energy are the first cell's. Counting from the valence-band top, the first cell alone gave (+2/+1) shallow, about 0.18 eV from the conduction-band bottom by a hydrogen-like model; (+1/0) shallow, about 0.044 eV from the conduction-band bottom by a hydrogen-like model.", "The level (+2/+1) is shallow: no deeper state of its electron was found by a search that began in PBEsol, and a hydrogen-like model with a calculated band mass of 0.36 free-electron masses binds it by roughly 0.18 eV. The level (+1/0) is shallow: no deeper state of its electron was found by a search that began in PBEsol, and a hydrogen-like model with a calculated band mass of 0.36 free-electron masses binds it by roughly 0.044 eV.", "At a charge of +2, it has 2 O at 2.20 Å, where Ag had 2 O at 2.10 Å, and lies 0.5 Å off the site.", "By these energies the crystal can't form from O₂ at 1000 K and 1 bar (−1.10 eV for O), so the growth that needs the least of that gas is taken, whether or not it is the best.", "The 4f electrons of Nd are held in the core, so any band edge, level or trapping that they would bring is left out. No run was made at a negative charge, since the search stops where PBEsol shows no level of the defect's own for more electrons, so such a state isn't ruled out."]}, "run_times": {"this_property": ["Our DFT code, r²SCAN single point (4 atoms, 256 k-points): 5 s on 4 vCPUs (AMD EPYC).", "Our DFT code, HSE06 single point with band energies (4 atoms, 432 k-points, bands at 1 k-point): 19 s on 16 vCPUs (AMD EPYC).", "Our DFT code, r²SCAN single point with band energies (4 atoms, 400 k-points, bands at 4 k-points): 6 s on 4 vCPUs (AMD EPYC).", "Our DFT code, r²SCAN DFPT Γ-point phonons, permittivity and Born charges with their ground state (4 atoms, 432 k-points, further k-points of its own for the field's response): 28 s on 4 vCPUs (AMD EPYC).", "pydefect, finite-size charge corrections, 10 runs: 2 to 3 s each on 4 vCPUs (Intel Xeon), summing to 21 s.", "Its runs, timed or not, include those on the perfect crystal, and any on an element, but not those behind its hull of competing phases."]}}